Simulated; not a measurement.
{"step": "Rh(acac)3* → Rh(CH3C(O)CHC(CH2)O)(acac)2* + H*", "covered_by": "H*, 12 in the cell, or 7.6 a nm²", "abbreviations": {"acac": "acetylacetonate, C5H7O2"}, "face": "Rh(111)", "about": "Part of a network of reactions for the thermal atomic layer deposition of Rh on itself. The slab was cut from the crystal at rev-vdW-DF2's lattice (a = 3.811 Å), and is 6.6 Å thick, with its lowest 50% of atoms held. In rev-vdW-DF2's tests of this slab with Cl, CO and an adatom, a finer k-mesh than the energies' moved an energy of adsorption by up to 0.01 eV (0.6%), a wider cell (where the site was the same) by 0.04 eV (2.1%), and more held layers by 0.06 eV (3.0%), where the percentages are of those energies' mean size. The clean slab has no moment in rev-vdW-DF2, but r²SCAN+rVV10 has a magnetic state that is 3 meV an atom lower, which isn't used.", "method": "Plane-wave PAW DFT in our DFT code. rev-vdW-DF2 made the structures and vibrations, from starts that learned potentials proposed, and r²SCAN+rVV10, optB88-vdW and RPBE are single points on those structures. optB88-vdW is close kin to rev-vdW-DF2, so their agreement shows little. RPBE has no dispersion, so it binds large fragments too weakly, to the slab and to each other. A star marks what is adsorbed. Energies are electronic, with no zero-point energy unless they say so. PET-MAD ran with D3 dispersion. The slab is Rh100, with its lowest 50 atoms held, in a cell of 1.57 nm² by 27.5 Å, with a dipole correction. Its k-mesh is 2×2 shifted for structures and 3×3 for energies, which are extrapolated from a Gaussian smearing of 0.2 eV. Each energy had a search for lower electronic states. rev-vdW-DF2's also tested for a magnet, and the other methods have spin only where it found one. In a bond or a structure the slab's atoms are marked (s) and the layer's (l), and z is from the slab's highest atom under the layer alone. Atoms count as bonded within 1.22 times the sum of their covalent radii plus 0.1 Å, and hollows of different stacking aren't told apart. Wavenumbers are with the slab held still, so by the reduced mass the stretch of a bond to one of its atoms is too low, by up to about half where that atom is much the lighter. The layer is held still too, so the stretch of a heavy atom's bond to one of its light atoms can be several times too low. The layer's copies are spectators, and whatever the equation names is added to them. Every structure has that same count, which stay whole on the slab but are arranged anew, and its energy is taken against the layer alone, as its own search arranged it, which needn't be the lowest way. What is added can squeeze the spectators into the rest of a small cell, which can cost more than on a wide face at this coverage. Only a metal atom that is added, bare or in a complex, may bond to spectators, and not if one of its ligands is their like. Any other bond to one counts as another species, and so as another step. Whether such a layer would form, or last at a process's temperature, isn't tested here. Each reactant and product is at its lowest found, in a cell of its own with the whole layer. But Rh(acac)3* was sought by landing the free molecule, so a lower form may lie behind a barrier. A path may pass through such a form, and the values still count from the given one.", "the_layer_alone_in_rev-vdW-DF2": {"copies_by_their_bonds": {"H to 3 Rh": 12}}, "search": "The learned potential PET-MAD began 18 scans and 40 guesses with the bonds half made, tried tops in 64 further arrangements of the spectators, and refined the lowest. DFT tried 3 of its lowest paths, and a lower one may exist. Moves between sites, of the spectators too, are taken to be faster than the step.", "known_errors": ["Against 15 barriers of small molecules on Ru, Rh, Ir and NiAl, derived from measurements (three are those of functionals that match molecular beams, one of them RPBE), the mean absolute error was 0.41 eV (46% of the mean size) in rev-vdW-DF2, 0.50 (55%) in r²SCAN+rVV10, 0.35 (39%) in optB88-vdW and 0.16 (18%) in RPBE. On average rev-vdW-DF2 put the 7 from the gas 0.56 eV (77%) too low, the 5 splittings on the surface 0.29 eV (31%) too low and the 3 recombinations 0.28 eV (22%) too high. In rev-vdW-DF2, 29 differences between them of over 0.2 eV (0.87 on average) were 58% off, and 86% had the right sign. So rev-vdW-DF2 missed our pass mark (0.2 eV and 25%, with differences under 50% off and 85% right in sign). RPBE met it. Trends between faces are barely tested. No measured case had a halogen, a precursor or a large ligand, or was on Mo or a silicide.", "In all 26 whole reactions that were checked against tabulated enthalpies (of metal halides, carbonyls and RuO₄), all four methods put the way from the gaseous precursor to the film too far uphill, by a mean 1.6 to 1.9 eV a molecule (47% to 57% of the mean size). Their spread doesn't show this error, and how it's shared among the steps is unknown.", "That check is of clean faces. Among spectators only two values were checked, water's binding among O on Ru and CO's barrier to burning among O on Rh (with 0.44 of a layer, against the measured 0.5), and the mean absolute error was 0.18 eV (20% of the mean size) in rev-vdW-DF2, 0.33 (37%) in r²SCAN+rVV10, 0.18 (21%) in optB88-vdW and 0.27 (30%) in RPBE. These are too few for a pass.", "A lower arrangement may exist. A fragment that is no step's reactant has seldom had such a start.", "Of 161 random states and tops on covered faces, a search twice as long from another seed found one lower by over 0.1 eV for 29 (18%), by 1.12 eV at most, and only a higher one for 25. It found one for 1 of the 2 that had none.", "In 14 random cases with no spin in the narrower cells, VASP's r²SCAN+rVV10 gave the saddles' heights over their two ends within 0.008 eV of this program's on average (1.0% of their mean size), and 0.04 eV at worst."], "outcome": "The top is a saddle that was converged on DFT's forces, with a negative curvature along its mode. DFT relaxations from its two sides gave the structures before and after it. Those could stop at 0.05 eV/Å, so either may be a shelf and no true minimum.", "top_above_the_reactants_eV": {"covered": {"rev-vdW-DF2": 0.58, "r²SCAN+rVV10": 0.56, "optB88-vdW": 0.67, "RPBE": 0.71, "range": "0.15 eV, 24% of their mean size (0.11 eV without RPBE)"}, "clean": {"rev-vdW-DF2": 0.39, "r²SCAN+rVV10": 0.33, "optB88-vdW": 0.5, "RPBE": 0.5}}, "top_above_the_free_molecule_eV": {"covered": {"rev-vdW-DF2": -1.64, "r²SCAN+rVV10": -2.51, "optB88-vdW": -1.63, "RPBE": 2.64, "range": "5.15 eV, 245% of their mean size (0.88 eV without RPBE)", "signs": "differ, but only by RPBE's"}, "clean": {"rev-vdW-DF2": -2.05, "r²SCAN+rVV10": -2.94, "optB88-vdW": -2.02, "RPBE": 2.06}}, "rise_of_the_top_from_the_clean_face_eV": {"rev-vdW-DF2": 0.41, "r²SCAN+rVV10": 0.43, "optB88-vdW": 0.38, "RPBE": 0.58, "range": "0.20 eV, 44% of their mean size (0.05 eV without RPBE)", "signs": "agree"}, "rates": {"about": "By transition-state theory, at kT/h over the highest in free energy of the top and the two sides, with no tunnelling, diffusion or count of equivalent paths. Where two fragments meet, a constant is per site, and is to be multiplied by both coverages. The adsorbate's atoms vibrate harmonically on a rigid slab, with imaginary modes and those under 50 cm⁻¹ raised to that, which understates the entropy of what is loosely bound. They leave out the layer's own vibrations and the entropy of its arrangements. The products apart have no energy here, so no rise to them is counted.", "°C": [200, 300, 400], "forward": {"rev-vdW-DF2_zero_point_change_to_the_top_eV": -0.14, "rev-vdW-DF2_prefactor_over_the_top_at_300_°C_per_s": "5.7e+12", "log10_rate_constant_per_s": {"rev-vdW-DF2": [8.0, 8.9, 9.5], "r²SCAN+rVV10": [8.2, 9.0, 9.6], "optB88-vdW": [7.0, 8.1, 8.8], "RPBE": [6.6, 7.7, 8.5], "range": [1.6, 1.3, 1.1], "range_without_RPBE": [1.2, 0.9, 0.8]}}, "from_the_gas": {"about": "Of an ideal gas that is trapped at every collision, and then either leaves or takes this step, on 15 sites a nm². It assumes a free way to where the path begins, which may be a ready hole in the layer, so the real chance may be orders of magnitude lower.", "collisions_per_site_and_s_at_10_Pa": [4000.0, 3700.0, 3400.0], "log10_chance_per_collision_if_the_way_in_is_free": {"rev-vdW-DF2": [0.0, 0.0, 0.0], "r²SCAN+rVV10": [0.0, 0.0, 0.0], "optB88-vdW": [0.0, 0.0, 0.0], "RPBE": [-36.4, -31.8, -28.5], "range": [36.4, 31.8, 28.5], "range_without_RPBE": [0.0, 0.0, 0.0]}}}, "in_rev-vdW-DF2": {"apart": {"Rh(acac)3*": "C to 1 Rh (×5); O to 1 Rh (×3)", "H*": "H to 3 Rh"}, "along_the_path": {"before": {"eV_against_the_top_on_the_structures_mesh": -0.56, "parting_C39–H41_Å": 1.11, "bonded": "C to 1 Rh (×5); O to 1 Rh (×3)"}, "top": {"eV_against_the_top_on_the_structures_mesh": 0.0, "parting_C39–H41_Å": 1.5, "bonded": "C to 1 Rh (×6); O to 1 Rh (×3); H to 1 Rh"}, "after": {"eV_against_the_top_on_the_structures_mesh": -0.74, "parting_C39–H41_Å": 2.49, "bonded": "C to 1 Rh (×6); O to 1 Rh (×3); H to 3 Rh"}}, "at_the_top": {"bonds_to_the_slab_Å": {"C8–Rh(s)": [2.2], "C10–Rh(s)": [2.18], "O15–Rh(s)": [2.02], "C34–Rh(s)": [2.2], "O35–Rh(s)": [2.08], "C36–Rh(s)": [2.13], "C38–Rh(s)": [2.24], "C39–Rh(s)": [2.26], "H41–Rh(s)": [1.61], "O43–Rh(s)": [2.15]}, "own_bonds_Å": {"C2–C6": 1.5, "Rh1–O7": 2.03, "C6–O7": 1.27, "C6–C8": 1.45, "C8–C10": 1.49, "C10–C11": 1.52, "Rh1–O15": 2.07, "C10–O15": 1.41, "C16–C20": 1.51, "Rh1–O21": 2.02, "C20–O21": 1.29, "C20–C22": 1.4, "C22–C24": 1.41, "C24–C25": 1.51, "Rh1–O29": 2.02, "C24–O29": 1.28, "C30–C34": 1.52, "Rh1–O35": 2.05, "C34–O35": 1.4, "C34–C36": 1.48, "C36–C38": 1.45, "C38–C39": 1.49, "Rh1–O43": 2.06, "C38–O43": 1.37}, "bader_charge_e": -0.66, "bader_charges_e": {"Rh1": 1.36, "C2": 0.01, "C6": 0.78, "O7": -1.05, "C8": -0.12, "C10": 0.42, "C11": 0.03, "O15": -0.95, "C16": 0.02, "C20": 0.73, "O21": -1.05, "C22": -0.06, "C24": 0.76, "C25": 0.02, "O29": -1.04, "C30": 0.03, "C34": 0.44, "O35": -0.96, "C36": -0.07, "C38": 0.5, "C39": -0.09, "O43": -0.98}, "work_function_eV": {"the_layer_alone": 5.48, "with_it": 3.99}, "wavenumbers_cm-1": "884i 26 50 57 64 70 87 91 97 107 110 119 126 162 166 180 187 194 200 216 230 237 245 254 261 262 265 270 273 300 313 323 335 370 379 382 426 430 433 450 464 466 500 515 542 544 577 598 609 626 632 649 677 680 682 766 786 800 813 819 837 853 905 927 937 941 943 991 1002 1004 1006 1011 1011 1016 1018 1045 1052 1075 1123 1139 1155 1170 1173 1187 1240 1255 1320 1336 1337 1339 1345 1347 1357 1387 1397 1405 1411 1413 1416 1417 1419 1420 1427 1432 1451 1457 1505 1539 1938 2875 2910 2937 2937 2940 2947 2949 2993 3001 3006 3006 3010 3021 3027 3028 3032 3037 3052 3053 3111", "to_the_nearest_spectators_Å": ["H13–H(l) 2.39", "H9–H(l) 2.42", "H12–H(l) 2.59"], "structure_Å": "Rh1 0.00 0.00 3.08; C2 -3.96 1.18 3.64; H3 -4.64 1.79 3.03; H4 -4.07 1.43 4.70; H5 -4.25 0.12 3.52; C6 -2.53 1.34 3.23; O7 -1.68 0.73 3.96; C8 -2.19 2.24 2.14; H9 -2.93 3.06 2.15; C10 -0.79 2.76 2.06; C11 -0.35 3.73 3.13; H12 0.66 4.12 2.92; H13 -1.05 4.57 3.21; H14 -0.31 3.20 4.10; O15 0.15 1.71 1.93; C16 0.84 -2.94 6.07; H17 1.64 -3.03 6.82; H18 0.90 -3.80 5.38; H19 -0.14 -2.99 6.56; C20 0.95 -1.67 5.28; O21 0.01 -1.51 4.42; C22 2.02 -0.79 5.51; H23 2.76 -1.10 6.25; C24 2.20 0.48 4.93; C25 3.39 1.32 5.30; H26 3.07 2.34 5.52; H27 3.94 0.90 6.15; H28 4.07 1.37 4.43; O29 1.43 1.03 4.07; C30 -2.41 -2.87 3.16; H31 -2.49 -3.96 3.18; H32 -2.07 -2.50 4.14; H33 -3.40 -2.45 2.94; C34 -1.42 -2.43 2.10; O35 -1.37 -1.03 1.96; C36 -0.09 -3.09 2.09; H37 -0.08 -4.10 2.50; C38 1.21 -2.44 2.00; C39 2.47 -3.20 2.26; H40 2.29 -4.25 2.54; H41 3.77 -3.35 1.54; H42 3.06 -2.67 3.02; O43 1.42 -1.09 2.07; Rh(s) -2.37 1.55 0.06; Rh(s) -0.93 3.78 0.14; Rh(s) 0.40 1.55 -0.08; Rh(s) -2.22 -3.06 0.15; Rh(s) -1.00 -0.75 -0.07; Rh(s) 0.42 -3.12 0.02; Rh(s) 3.09 -3.14 0.09; Rh(s) 1.74 -0.75 -0.03; H(l) -0.98 5.42 0.98; H(l) -5.03 3.11 0.96; H(l) 1.74 5.43 0.97"}}, "notes": ["In RPBE the reactant lies above the free molecule at this structure, so barriers and rates from that state mean little there."], "doubts": ["The barrier to getting through the layer from the gas has no estimate here, and may be what limits this step."], "run_times": ["a search for a fragment's layers with the learned potential PET-MAD (137 atoms): 1,607 s on 16 vCPUs (AMD EPYC).", "anneals by molecular dynamics, and relaxations with a learned potential, and not DFT (112 atoms): 58 s on one shared H100.", "relaxations with a learned potential, and not DFT (112 atoms): 1 s on one shared H100.", "rev-vdW-DF2 relaxation of a slab in our DFT code, 4 runs (112 atoms): 64 to 84 s each on 16 vCPUs (AMD EPYC).", "rev-vdW-DF2 single point on a slab in our DFT code, with a search for lower electronic states, 4 runs (112 to 155 atoms): 44 to 859 s each on 16 vCPUs (AMD EPYC).", "a search for a fragment's poses with the learned potential PET-MAD (143 atoms): 920 s on 16 vCPUs (AMD EPYC).", "a search for a step's saddles with the learned potential PET-MAD, 2 runs (143 to 155 atoms): 905 to 1,232 s each on 16 vCPUs (AMD EPYC).", "a search for a fragment's poses among spectators with the learned potential PET-MAD (155 atoms): 788 s on 16 vCPUs (AMD EPYC).", "rev-vdW-DF2 search for a saddle and its ends in our DFT code, with the learned potential PET-MAD choosing the steps (155 atoms): 2,172 s on 16 vCPUs (AMD EPYC).", "r²SCAN+rVV10 single point on a slab in our DFT code, with a search for lower electronic states, 2 runs (112 to 155 atoms): 355 to 607 s each on 16 vCPUs (AMD EPYC).", "optB88-vdW single point on a slab in our DFT code, with a search for lower electronic states, 2 runs (112 to 155 atoms): 88 to 176 s each on 16 vCPUs (AMD EPYC).", "RPBE single point on a slab in our DFT code, with a search for lower electronic states, 2 runs (112 to 155 atoms): 94 to 98 s each on 16 vCPUs (AMD EPYC).", "rev-vdW-DF2 force constants of an adsorbate by finite differences in our DFT code, 8 runs (155 atoms): 1,108 to 1,555 s each on 16 vCPUs (AMD EPYC)."]}